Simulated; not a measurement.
{"formula": "BaGdCuSe2S", "space_group": "Cmcm", "property": "Bader charges", "method": {"name": "r²SCAN+rVV10, with Bader's analysis of the density", "program": "our DFT code", "known_error": "In our tests on over 100 crystals, our DFT code's and VASP's mean charges of an element differed by 0.01 e in the median, and by about 0.3 e at most, in perchlorates, where our DFT code's match a calculation with all the electrons."}, "notes": ["A Bader charge is not an oxidation state: in a salt it's usually smaller, and in an alloy it also counts how the atoms share the space.", "Our own script averages the atoms' charges, and gives any maximum of the density on a bond between two like atoms of a non-metal or metalloid to those atoms.", "The remaining notes are on the crystal's structure and ground state.", "The gap in r²SCAN+rVV10 is typically 20 to 30% too narrow, by our tests.", "r²SCAN+rVV10 can choose the wrong magnetic order, or give one to a crystal that really has none."], "structure": {"cell": {"a": 4.114, "b": 13.791, "c": 10.41}, "sites": [["Ba", "4c", 0, 0.2643, 0.25], ["Gd", "4a", 0, 0, 0], ["Cu", "4c", 0, 0.53, 0.25], ["Se", "8f", 0, 0.3616, 0.5627], ["S", "4c", 0, 0.9385, 0.25]], "relaxed_in": "r²SCAN+rVV10", "starting_structure": "a calculated one from the Open Quantum Materials Database"}, "values": {"mean_charges_e": {"Ba": 1.46, "Gd": 1.85, "Cu": 0.35, "Se": -1.2, "S": -1.25}, "mean_basin_volumes_Å3": {"Ba": 26.1, "Gd": 16.6, "Cu": 14.2, "Se": 32.4, "S": 26.1}}, "ground_state": {"method": "r²SCAN+rVV10", "program": "our DFT code", "energy_above_hull_meV_per_atom": 0, "magnetic_order": "antiferromagnetic"}, "run_times": {"this_property": ["Our DFT code, r²SCAN+rVV10 single point with Bader charges (24 atoms, 72 k-points, spin-polarised): 62 s on 16 vCPUs (AMD EPYC)."]}}